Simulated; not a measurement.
{"material": "amorphous SiO₂/largely crystalline HfO₂ with an oxide layer of 75% Zr and 25% P", "family": "dipole layers between amorphous silica and largely crystalline hafnia", "design": {"dopant": "P", "codopant": "Zr", "share": 75}, "added_cations_1e14_per_cm2": {"P": 1.81, "Zr": 5.44}, "method": "Learned potentials made this structure. NEP89 quenched the two films, and PET-MAD relaxed them, and then, with every mass set to 25 u, melted the middle of the stack at 5000 K, held it at 3200 K for 4.5 ps, cooled it to 1400 K in 9 ps and then to 100 K, and relaxed it. r²SCAN at 500 eV (PAW, Γ point, dipole correction) then relaxed it for up to 12 steps, towards 0.12 eV/Å. Atoms tagged 0 stayed where the potentials put them, and those tagged 2 moved as one body. The undoped stacks' and crystalline oxides' values were calculated beforehand in the DFT code, with the same PAW files. A threshold shift is the vacuum step of a blank, which is the same stack with a layer of HfO₂, less this stack's. In trials with P alone, no chain of bonds joined the silica to the hafnia in 3 of 16 cells. The shift of such a cell is that of two separate faces with the oxide between them, and not of a bonded gate stack.", "check_against_measurements": "This method missed its check: for six elements, differences between mean shifts were 0.32 V off, where 0.25 was allowed and predicting no change gives 0.44. That supports a large change's direction, and not its size. The other quantities are unchecked. No measured shift was compared for P. No measured shift was compared for Zr.", "limits": "There is no silicon channel, gate metal or fixed charge, and the layer was put at the interface by hand. The potentials have no explicit long-range electrostatics. PET-MAD's energies favour large dipoles more than r²SCAN's do, so it probably exaggerates differences between layers. The slab's free faces can set its gap. The melt's height is fixed by an assumed volume for each oxide, which the added thickness mostly repeats.", "note": "This is one small glass. Its step scatters from glass to glass by 0.6 to 1.2 V, depending on the layer, so only the mean of many is a prediction. A state's shares are as the DFT code divides it among the atoms, and another division would give other shares.", "zero_of_the_shifts": "The blank only adds HfO₂ to HfO₂, which should shift nothing, yet its vacuum step lies 0.26 ± 0.05 V from that of the stack with no layer, for an unknown cause. So the zero of these shifts is unsure by about that much, and those from the blank were mostly more negative than the measured ones. This layer's mean shift is negative from the blank and positive from the stack with no layer, so the calculation doesn't show which way it moves a threshold.", "threshold_shift_of_all_cells_V": {"mean": -0.114, "standard_error": 0.075, "cells": 125, "mean_from_the_stack_with_no_layer": 0.138}, "r2SCAN": {"vacuum_step_hafnia_less_silica_eV": -1.512, "slab_gap_eV": 4.204, "highest_filled_state_shares": {"Si": 0.0, "O": 0.95, "Hf": 0.03, "Zr": 0.01, "P": 0.0}, "lowest_empty_state_shares": {"Si": 0.0, "O": 0.46, "Hf": 0.54, "Zr": 0.0, "P": 0.0}, "threshold_shift_V": -0.028, "largest_force_left_eV_per_angstrom": 0.104, "dopants": {"P": {"effective_coordination_number": 3.97, "oxygen_bond_angstrom": 1.534, "share_of_its_oxygens_on_Si": 0.25, "share_of_its_oxygens_on_Hf": 0.75}, "Zr": {"effective_coordination_number": 4.67, "oxygen_bond_angstrom": 2.038, "share_of_its_oxygens_on_Si": 0.36, "share_of_its_oxygens_on_Hf": 0.48}}, "Si_O_Si_bridges": 41, "oxygens_on_one_Si": 14, "O_O_bonds": 0}, "structure_from_the_learned_potentials": {"cell_angstrom": [10.5, 10.5, 30.0], "elements": "Si O Si O O O O Si Si Si O Si Si O O O O O Si O O O Si Si O O Si O O Si Si O Si O O O O O Si O O Si O O O O O Si Si O O O O Si Si O O O O O O Si Si O O O O Si O Si O O O Hf Hf O Hf Hf O Hf Hf O O O O O O O O O Hf Hf Hf O O O O O O O Hf Hf Hf Hf O O O O Hf O O O Hf O O Hf O O O O O Hf O O O O O Hf O O O O Hf O Hf Hf Hf Hf O O O O O Hf O Zr O O O O Zr O Zr O P Zr O P Zr O O Zr O O O O O O O", "tags": "1111100100001101100111010101011000010011100001010010110000011100101110112221112112112111112221111212111212121111121222121121221211121111121112211111111111111111111111111", "positions_angstrom": [[6.564, 6.603, 9.97], [0.353, 0.374, 12.553], [0.278, 3.93, 10.367], [3.308, 1.027, 12.45], [7.064, 0.665, 9.574], [4.228, 0.771, 6.172], [3.615, 0.023, 8.526], [0.648, 6.767, 10.176], [8.544, 1.323, 6.288], [1.654, 8.799, 6.792], [7.317, 7.693, 6.269], [6.32, 3.353, 6.324], [7.951, 4.101, 11.014], [6.836, 3.214, 10.299], [10.498, 6.438, 8.713], [7.352, 5.611, 10.995], [9.215, 3.99, 9.989], [3.289, 8.769, 6.623], [4.272, 9.977, 7.141], [6.695, 8.083, 10.578], [0.194, 7.961, 16.841], [1.454, 8.568, 13.111], [1.027, 1.058, 6.003], [6.206, 2.056, 9.386], [3.034, 5.487, 8.189], [4.848, 1.708, 10.255], [7.544, 6.204, 6.912], [10.285, 7.878, 10.911], [8.376, 9.32, 8.152], [4.782, 1.052, 11.776], [8.582, 3.644, 14.142], [3.107, 3.1, 7.298], [0.102, 6.146, 7.133], [7.594, 2.522, 5.739], [7.888, 10.376, 5.872], [8.773, 2.322, 15.129], [9.104, 5.886, 6.605], [1.35, 9.315, 8.334], [5.232, 7.748, 14.595], [9.646, 0.34, 10.224], [2.257, 7.095, 10.026], [2.081, 4.222, 7.833], [1.308, 1.248, 7.609], [0.946, 4.78, 6.826], [2.177, 1.953, 5.225], [0.419, 2.631, 11.328], [8.712, 1.345, 7.932], [6.53, 8.908, 11.991], [7.343, 9.203, 6.872], [6.665, 4.953, 6.331], [5.645, 2.018, 12.805], [1.139, 9.95, 5.745], [5.431, 10.078, 11.781], [3.411, 6.011, 9.68], [8.544, 0.18, 9.056], [5.803, 9.532, 7.264], [6.145, 2.661, 7.802], [0.892, 7.412, 6.484], [7.179, 6.339, 8.49], [8.407, 3.561, 12.496], [1.286, 3.68, 9.132], [0.377, 1.039, 11.072], [2.012, 0.276, 8.72], [4.918, 3.121, 5.487], [0.607, 5.365, 11.048], [10.025, 1.533, 5.643], [1.702, 0.687, 10.217], [2.337, 7.443, 13.773], [3.286, 4.799, 10.866], [3.613, 2.255, 5.998], [4.943, 6.421, 9.79], [8.0, 9.448, 12.339], [2.012, 9.689, 22.926], [9.018, 8.018, 24.056], [0.279, 5.581, 22.448], [10.353, 2.652, 18.202], [9.071, 2.628, 21.872], [5.71, 9.655, 17.354], [9.027, 4.592, 22.954], [3.437, 5.496, 18.254], [5.48, 7.991, 20.313], [7.268, 6.773, 24.184], [5.75, 2.806, 19.808], [7.205, 1.137, 21.65], [5.516, 1.626, 23.631], [9.744, 4.717, 14.517], [3.698, 9.815, 17.715], [5.908, 7.928, 18.402], [2.055, 4.628, 19.291], [3.86, 1.173, 21.578], [3.759, 0.29, 23.463], [7.26, 0.29, 23.475], [5.515, 8.026, 24.05], [2.518, 7.285, 18.274], [3.746, 3.707, 21.461], [0.069, 0.305, 17.487], [2.007, 1.72, 19.888], [3.77, 9.212, 24.766], [7.298, 8.734, 20.772], [9.018, 1.622, 23.647], [0.238, 0.78, 19.446], [5.125, 3.408, 14.0], [3.567, 0.363, 19.495], [3.779, 5.584, 22.447], [3.838, 6.407, 20.415], [2.017, 1.626, 23.629], [6.999, 6.195, 20.486], [2.007, 7.119, 22.25], [6.985, 4.276, 19.335], [3.735, 9.038, 20.587], [8.907, 1.69, 19.943], [1.652, 9.685, 19.373], [2.052, 2.665, 21.773], [5.529, 4.598, 22.944], [7.72, 3.479, 17.604], [0.258, 0.288, 23.474], [5.509, 7.118, 22.244], [3.768, 6.771, 24.187], [5.364, 6.228, 15.193], [0.264, 9.208, 24.775], [2.952, 4.728, 16.511], [7.629, 0.064, 19.882], [7.258, 9.211, 24.775], [5.538, 5.166, 18.21], [2.028, 4.596, 22.945], [0.269, 6.767, 24.193], [7.393, 3.734, 21.379], [7.283, 5.582, 22.446], [0.238, 3.736, 21.221], [5.612, 10.391, 19.467], [9.425, 9.431, 19.759], [5.517, 9.691, 22.914], [8.824, 1.841, 17.068], [0.323, 6.737, 20.464], [0.163, 4.521, 18.748], [8.864, 7.417, 20.202], [5.483, 2.702, 21.796], [2.014, 8.021, 24.055], [5.597, 0.998, 16.415], [8.944, 5.411, 19.313], [0.233, 1.172, 21.662], [9.021, 7.115, 22.248], [9.012, 9.685, 22.929], [2.185, 7.756, 20.204], [5.108, 4.92, 12.577], [9.926, 8.882, 12.58], [1.907, 10.14, 15.426], [3.695, 2.004, 17.731], [3.749, 1.978, 15.064], [5.238, 3.398, 16.136], [6.552, 5.171, 16.36], [5.907, 7.897, 13.126], [1.997, 0.917, 13.979], [9.408, 7.799, 14.091], [4.5, 2.042, 16.458], [1.456, 4.38, 15.269], [7.683, 0.298, 17.811], [3.615, 5.106, 12.353], [1.521, 9.331, 17.167], [1.148, 2.517, 14.705], [3.028, 4.136, 13.413], [9.819, 6.668, 15.622], [8.078, 6.318, 16.517], [3.615, 8.031, 14.571], [0.308, 5.086, 16.871], [7.04, 4.137, 14.548], [5.894, 8.782, 15.618], [3.106, 6.527, 12.588], [1.435, 6.37, 14.609]]}, "structure_after_r2SCAN": {"cell_angstrom": [10.5, 10.5, 30.0], "elements": "Si O Si O O O O Si Si Si O Si Si O O O O O Si O O O Si Si O O Si O O Si Si O Si O O O O O Si O O Si O O O O O Si Si O O O O Si Si O O O O O O Si Si O O O O Si O Si O O O Hf Hf O Hf Hf O Hf Hf O O O O O O O O O Hf Hf Hf O O O O O O O Hf Hf Hf Hf O O O O Hf O O O Hf O O Hf O O O O O Hf O O O O O Hf O O O O Hf O Hf Hf Hf Hf O O O O O Hf O Zr O O O O Zr O Zr O P Zr O P Zr O O Zr O O O O O O O", "tags": "1111100100001101100111010101011000010011100001010010110000011100101110112221112112112111112221111212111212121111121222121121221211121111121112211111111111111111111111111", "positions_angstrom": [[6.556, 6.671, 9.942], [0.347, 0.488, 12.524], [0.27, 4.006, 10.333], [3.32, 1.162, 12.365], [7.078, 0.692, 9.588], [4.228, 0.771, 6.172], [3.615, 0.023, 8.526], [0.648, 6.818, 10.152], [8.544, 1.323, 6.288], [1.654, 8.799, 6.792], [7.317, 7.693, 6.269], [6.32, 3.353, 6.324], [7.968, 4.19, 10.927], [6.863, 3.27, 10.247], [10.498, 6.438, 8.713], [7.342, 5.686, 10.972], [9.224, 4.094, 9.893], [3.289, 8.769, 6.623], [4.272, 9.977, 7.141], [6.722, 8.175, 10.473], [0.183, 8.153, 16.694], [1.48, 8.668, 12.921], [1.027, 1.058, 6.003], [6.23, 2.087, 9.369], [3.034, 5.487, 8.189], [4.847, 1.784, 10.194], [7.544, 6.204, 6.912], [10.261, 7.942, 10.831], [8.376, 9.32, 8.152], [4.794, 1.133, 11.709], [8.62, 3.755, 14.015], [3.107, 3.1, 7.298], [0.102, 6.146, 7.133], [7.594, 2.522, 5.739], [7.888, 10.376, 5.872], [8.802, 2.415, 14.96], [9.104, 5.886, 6.605], [1.35, 9.315, 8.334], [5.243, 7.859, 14.44], [9.661, 0.358, 10.211], [2.25, 7.153, 9.979], [2.081, 4.222, 7.833], [1.308, 1.248, 7.609], [0.946, 4.78, 6.826], [2.177, 1.953, 5.225], [0.385, 2.704, 11.291], [8.712, 1.345, 7.932], [6.539, 9.003, 11.879], [7.343, 9.203, 6.872], [6.665, 4.953, 6.331], [5.683, 2.091, 12.721], [1.139, 9.95, 5.745], [5.408, 10.147, 11.703], [3.41, 6.076, 9.64], [8.544, 0.18, 9.056], [5.803, 9.532, 7.264], [6.145, 2.661, 7.802], [0.892, 7.412, 6.484], [7.179, 6.339, 8.49], [8.466, 3.642, 12.383], [1.297, 3.7, 9.136], [0.37, 1.117, 11.031], [2.012, 0.276, 8.72], [4.918, 3.121, 5.487], [0.613, 5.424, 11.044], [10.025, 1.533, 5.643], [1.697, 0.734, 10.202], [2.359, 7.572, 13.627], [3.281, 4.856, 10.805], [3.613, 2.255, 5.998], [4.934, 6.511, 9.769], [7.994, 9.571, 12.234], [2.078, 9.914, 22.683], [9.084, 8.243, 23.814], [0.345, 5.806, 22.205], [10.455, 2.853, 17.995], [9.132, 2.843, 21.629], [5.763, 9.805, 17.144], [9.094, 4.817, 22.711], [3.523, 5.748, 18.04], [5.528, 8.238, 20.097], [7.335, 6.998, 23.942], [5.848, 2.96, 19.588], [7.288, 1.349, 21.422], [5.582, 1.851, 23.388], [9.753, 4.842, 14.418], [3.757, 9.996, 17.513], [5.858, 8.069, 18.177], [2.168, 4.859, 19.081], [3.932, 1.399, 21.345], [3.825, 0.515, 23.221], [7.326, 0.515, 23.232], [5.582, 8.251, 23.807], [2.554, 7.525, 18.039], [3.819, 3.931, 21.229], [0.106, 0.494, 17.283], [2.072, 1.923, 19.679], [3.837, 9.437, 24.524], [7.375, 8.927, 20.525], [9.085, 1.847, 23.404], [0.302, 0.99, 19.227], [5.156, 3.5, 13.879], [3.634, 0.571, 19.272], [3.845, 5.81, 22.204], [3.903, 6.642, 20.176], [2.084, 1.851, 23.386], [7.062, 6.403, 20.251], [2.073, 7.344, 22.007], [7.063, 4.458, 19.118], [3.772, 9.26, 20.395], [8.957, 1.91, 19.685], [1.703, 9.894, 19.163], [2.131, 2.887, 21.528], [5.595, 4.823, 22.701], [7.8, 3.666, 17.397], [0.324, 0.513, 23.231], [5.575, 7.343, 22.001], [3.834, 6.996, 23.944], [5.371, 6.348, 15.048], [0.33, 9.433, 24.532], [3.008, 4.903, 16.341], [7.692, 0.265, 19.66], [7.324, 9.436, 24.532], [5.606, 5.327, 18.014], [2.094, 4.821, 22.702], [0.335, 6.992, 23.95], [7.453, 3.947, 21.163], [7.35, 5.807, 22.203], [0.303, 3.959, 20.956], [5.673, 10.524, 19.273], [9.505, 9.651, 19.557], [5.584, 9.916, 22.672], [8.906, 1.99, 16.896], [0.394, 6.936, 20.228], [0.256, 4.7, 18.605], [8.928, 7.62, 19.96], [5.549, 2.92, 21.569], [2.081, 8.246, 23.812], [5.628, 1.146, 16.218], [9.023, 5.598, 19.121], [0.281, 1.4, 21.428], [9.088, 7.34, 22.006], [9.078, 9.91, 22.686], [2.243, 7.982, 19.98], [5.127, 5.004, 12.471], [9.929, 9.001, 12.466], [1.944, 10.253, 15.252], [3.767, 2.154, 17.6], [3.747, 2.144, 14.951], [5.28, 3.541, 16.002], [6.621, 5.325, 16.18], [5.916, 7.955, 12.973], [1.997, 1.088, 13.875], [9.419, 7.91, 13.954], [4.544, 2.196, 16.312], [1.492, 4.53, 15.14], [7.726, 0.447, 17.604], [3.633, 5.197, 12.273], [1.569, 9.475, 16.999], [1.127, 2.658, 14.635], [3.041, 4.238, 13.331], [9.849, 6.816, 15.507], [8.098, 6.521, 16.391], [3.629, 8.159, 14.443], [0.369, 5.289, 16.732], [7.077, 4.252, 14.402], [5.929, 8.921, 15.418], [3.155, 6.627, 12.484], [1.447, 6.515, 14.468]]}, "run_times": ["melt and quench of 2 cells with the learned potential PET-MAD, 64 runs (169 atoms): 2,249 to 5,240 s each on 4 vCPUs (AMD EPYC, Intel Xeon).", "r²SCAN relaxation, 126 runs (169 atoms): 118 to 813 s each on 16 vCPUs (AMD EPYC, Intel Xeon).", "HSE06 single point, 3 runs (169 atoms): 500 to 731 s each on 16 vCPUs (AMD EPYC)."]}